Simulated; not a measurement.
{"formula": "Ba3AlSn2O9", "space_group": "P-3m1", "property": "magnetocrystalline anisotropy and orbital moments", "method": {"name": "r²SCAN with spin–orbit coupling, by second variation with a local stand-in for r²SCAN's exchange–correlation kernel in the spins' response", "program": "dft", "known_error": "On 20 ferromagnetic metals in our tests, given their measured structures and orders, it had the measured easy direction for 15 and the anisotropy constant within a factor of two for 10, but another order can reverse its sign."}, "notes": ["These values belong to the calculated collinear order, which may well not be the real one, and another order would have others.", "The finest k-mesh has 1,944 points, with 117 empty bands and a smearing of 0.1 eV.", "An element's sites are numbered as they come in the structure.", "The remaining notes are on the crystal's structure and ground state.", "r²SCAN can give a metal moments that are too large, or that the real one lacks, and can choose the wrong order."], "caution": "The crystal's structure or ground state is in some doubt; see the notes after the results.", "structure": {"cell": {"a": 5.741, "c": 7.044}, "sites": [["Ba", "1a", 0, 0, 0], ["Ba", "2d", "1/3", "2/3", 0.3355], ["Al", "1b", 0, 0, 0.5], ["Sn", "2d", "1/3", "2/3", 0.8252], ["O", "3e", 0.5, 0, 0], ["O", "6i", 0.1608, 0.8392, 0.6593]], "relaxed_in": "r²SCAN", "starting_structure": "a calculated one from the Alexandria database"}, "values": {"anisotropy_constant_MJ_per_m3": null}, "ground_state": {"method": "r²SCAN", "program": "dft", "energy_above_hull_meV_per_atom": 85, "magnetic_order": "ferromagnetic", "kind_of_order_is_decided_in_this_method": false}, "notes_on_the_results": {"notes": ["None of the figures below is given as a value, since it is an oxide or a halide that comes out as a metal, which is often false and then spoils the anisotropy.", "Spin–orbit coupling is added to the collinear state by second variation. In r²SCAN the spin moments within atomic spheres are O1 0.05, O2 0.14 μB. The net spin moment gives μ₀M = 0.06 T.", "The easy axis comes out as c. Spins at right angles to it, along a, cost 0.0255 meV per magnetic atom more, so K = 0.122 MJ/m³, to within about 0.044 from the k-points and their smearing.", "Orbital moments within atomic spheres, in second variation, with the spins along c and then along a, and positive where parallel to the atom's spin: O2 0.004 and 0.002 μB.", "The remaining notes are on the crystal's structure and ground state.", "The magnetic order is undecided, since a rougher run with opposed spins, which are slight within the atomic spheres, ended near or below parallel spins and wasn't followed up.", "The ground state's Fermi level lies about 0.3 eV below a gap of about 2.4 eV, with 1 hole between them for every 15 atoms. The crystal's carriers and moments are those of holes in its anions' p bands. A functional without exact exchange spreads such holes too far, and so can a hybrid on the same symmetric structure. A real crystal would probably trap them, on single anions or in bonds between two, and not be a magnetic metal."]}, "run_times": {"this_property": ["r²SCAN single point with force-theorem magnetic anisotropy, 2 runs (15 atoms, 243 k-points, spin-polarised): 41 s and 2.1 min (1,944-point k-mesh for the non-self-consistent bands) on 16 vCPUs (Intel Xeon).", "pymatgen, Ewald sums of magnetic dipoles: 1 s on 4 vCPUs (Intel Xeon).", "Together these used 45 vCPU-minutes."]}}